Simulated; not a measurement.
{"series": "on chlorinated α-Al₂O₃(0001), with 5.1 terminal Cl and 5.1 bridging OH per nm²: MCl₄ binds at O–H and loses Cl as HCl", "what_changes": "the central atom M", "about": "These values are gathered from the members' own records, and the series may have further members that aren't given here. A pair of members is compared in the methods that have both. The methods disagree on it if two put it in opposite orders, each by more than any stated margin, and it's otherwise too close to tell if one is within that margin. Signs are counted likewise. A percentage is null where the mean size is within the margin. Agreement between methods doesn't show that they're right.", "quantities": [{"quantity": "the barrier from the lowest earlier minimum on the surface to the saddle, in eV", "methods_and_checks": ["Plane-wave PAW DFT on slabs in VASP 6.6.1, with no zero-point terms. A learned potential proposed the structures, r²SCAN+rVV10 converged them, and any other method is a single point on those. This sort of step missed our check against measurements. Against 4 measured apparent activation energies, of silanes with silica's OH and of water with Al–CH₃, with zero-point terms added, r²SCAN+rVV10 was off by 0.27 eV on average (31% of their mean size), and too low in 2. On the same structures the error was 0.26 eV (30%) in HSE06-D3(BJ), 0.28 eV (33%) in rev-vdW-DF2, 0.48 eV (56%) in RPBE. Of 5 differences over 0.3 eV between those cases, r²SCAN+rVV10 had the right sign in 3, and was off by 0.45 eV (55%) on average. One reference was measured in supercritical CO₂, and one is our slope through two measured rates. No barrier of a metal precursor, or on a nitride, was checked. As a rough test of energies, one molecule's ligand exchanges in r²SCAN+rVV10 released this share of a whole cycle's measured heat, which includes the film's condensation: 72% for Al₂O₃. These checks, and any counts of repeated searches, are from calculations in our DFT code, another code. On our DFT code's structures for 81 cases, VASP's barriers and energies differed from that code's by a mean 0.016 eV in r²SCAN+rVV10 (1.4% of their mean size), by 0.009 eV or less in HSE06-D3(BJ) and RPBE (under 1%), and by 0.031 eV in rev-vdW-DF2 (3%). In the 38 quickest of 64 cases that were repeated whole, r²SCAN+rVV10's values differed by a median 0.013 eV (1%). But three of those searches ended with another path or site, and had values up to fourfold, or 1.5 eV, apart. RPBE has no dispersion term, so can put a state that dispersion binds, as it does a large adsorbed molecule, far too high. The methods' agreement is therefore also counted without it."], "members": [{"member": "Hf", "note": "Its own record lists a doubt.", "r²SCAN+rVV10": 1.96, "HSE06-D3(BJ)": 1.91, "rev-vdW-DF2": 1.91, "RPBE": 2.95}, {"member": "Si", "r²SCAN+rVV10": 3.09, "HSE06-D3(BJ)": 3.02, "rev-vdW-DF2": 2.83, "RPBE": 4.15}, {"member": "Ti", "r²SCAN+rVV10": 2.05, "HSE06-D3(BJ)": 1.91, "rev-vdW-DF2": 1.93, "RPBE": 3.04}, {"member": "Zr", "note": "Its own record lists a doubt.", "r²SCAN+rVV10": 1.97, "HSE06-D3(BJ)": 1.89, "rev-vdW-DF2": 1.91, "RPBE": 2.96}], "agreement": {"margin": 0.03, "all methods but RPBE": {"on_each_member's_sign": {"agree": 4, "disagree": 0}, "on_each_pair's_order": {"agree": 3, "disagree": 0, "too_close_to_tell": 3}}, "all methods": {"on_each_member's_sign": {"agree": 4, "disagree": 0}, "on_each_pair's_order": {"agree": 3, "disagree": 0, "too_close_to_tell": 3}}, "HSE06-D3(BJ) against r²SCAN+rVV10": {"on_each_member's_sign": {"agree": 4, "disagree": 0}, "on_each_pair's_order": {"agree": 3, "disagree": 0, "too_close_to_tell": 3}, "mean_difference": -0.085, "mean_absolute_difference_as_percent_of_the_mean_size": 3.7, "mean_absolute_difference_in_changes_between_members_as_percent_of_their_mean_size": 8.1}, "rev-vdW-DF2 against r²SCAN+rVV10": {"on_each_member's_sign": {"agree": 4, "disagree": 0}, "on_each_pair's_order": {"agree": 3, "disagree": 0, "too_close_to_tell": 3}, "mean_difference": -0.122, "mean_absolute_difference_as_percent_of_the_mean_size": 5.4, "mean_absolute_difference_in_changes_between_members_as_percent_of_their_mean_size": 19.9}, "RPBE against r²SCAN+rVV10": {"on_each_member's_sign": {"agree": 4, "disagree": 0}, "on_each_pair's_order": {"agree": 5, "disagree": 0, "too_close_to_tell": 1}, "mean_difference": 1.01, "mean_absolute_difference_as_percent_of_the_mean_size": 44.4, "mean_absolute_difference_in_changes_between_members_as_percent_of_their_mean_size": 6.1}}}, {"quantity": "the largest rise on the whole way from the reactants to the products, any desorption included, in eV", "methods_and_checks": ["Plane-wave PAW DFT on slabs in VASP 6.6.1, with no zero-point terms. A learned potential proposed the structures, r²SCAN+rVV10 converged them, and any other method is a single point on those. This sort of step missed our check against measurements. Against 4 measured apparent activation energies, of silanes with silica's OH and of water with Al–CH₃, with zero-point terms added, r²SCAN+rVV10 was off by 0.27 eV on average (31% of their mean size), and too low in 2. On the same structures the error was 0.26 eV (30%) in HSE06-D3(BJ), 0.28 eV (33%) in rev-vdW-DF2, 0.48 eV (56%) in RPBE. Of 5 differences over 0.3 eV between those cases, r²SCAN+rVV10 had the right sign in 3, and was off by 0.45 eV (55%) on average. One reference was measured in supercritical CO₂, and one is our slope through two measured rates. No barrier of a metal precursor, or on a nitride, was checked. As a rough test of energies, one molecule's ligand exchanges in r²SCAN+rVV10 released this share of a whole cycle's measured heat, which includes the film's condensation: 72% for Al₂O₃. These checks, and any counts of repeated searches, are from calculations in our DFT code, another code. On our DFT code's structures for 81 cases, VASP's barriers and energies differed from that code's by a mean 0.016 eV in r²SCAN+rVV10 (1.4% of their mean size), by 0.009 eV or less in HSE06-D3(BJ) and RPBE (under 1%), and by 0.031 eV in rev-vdW-DF2 (3%). In the 38 quickest of 64 cases that were repeated whole, r²SCAN+rVV10's values differed by a median 0.013 eV (1%). But three of those searches ended with another path or site, and had values up to fourfold, or 1.5 eV, apart. RPBE has no dispersion term, so can put a state that dispersion binds, as it does a large adsorbed molecule, far too high. The methods' agreement is therefore also counted without it."], "members": [{"member": "Hf", "note": "Its own record lists a doubt.", "r²SCAN+rVV10": 1.96, "HSE06-D3(BJ)": 1.91, "rev-vdW-DF2": 1.91, "RPBE": 3.91}, {"member": "Si", "r²SCAN+rVV10": 3.09, "HSE06-D3(BJ)": 3.02, "rev-vdW-DF2": 2.83, "RPBE": 4.27}, {"member": "Ti", "r²SCAN+rVV10": 2.05, "HSE06-D3(BJ)": 1.91, "rev-vdW-DF2": 1.93, "RPBE": 3.16}, {"member": "Zr", "note": "Its own record lists a doubt.", "r²SCAN+rVV10": 1.97, "HSE06-D3(BJ)": 1.89, "rev-vdW-DF2": 1.91, "RPBE": 3.91}], "agreement": {"margin": 0.03, "all methods but RPBE": {"on_each_member's_sign": {"agree": 4, "disagree": 0}, "on_each_pair's_order": {"agree": 3, "disagree": 0, "too_close_to_tell": 3}}, "all methods": {"on_each_member's_sign": {"agree": 4, "disagree": 0}, "on_each_pair's_order": {"agree": 3, "disagree": 2, "too_close_to_tell": 1}}, "HSE06-D3(BJ) against r²SCAN+rVV10": {"on_each_member's_sign": {"agree": 4, "disagree": 0}, "on_each_pair's_order": {"agree": 3, "disagree": 0, "too_close_to_tell": 3}, "mean_difference": -0.085, "mean_absolute_difference_as_percent_of_the_mean_size": 3.7, "mean_absolute_difference_in_changes_between_members_as_percent_of_their_mean_size": 8.1}, "rev-vdW-DF2 against r²SCAN+rVV10": {"on_each_member's_sign": {"agree": 4, "disagree": 0}, "on_each_pair's_order": {"agree": 3, "disagree": 0, "too_close_to_tell": 3}, "mean_difference": -0.122, "mean_absolute_difference_as_percent_of_the_mean_size": 5.4, "mean_absolute_difference_in_changes_between_members_as_percent_of_their_mean_size": 19.9}, "RPBE against r²SCAN+rVV10": {"on_each_member's_sign": {"agree": 4, "disagree": 0}, "on_each_pair's_order": {"agree": 3, "disagree": 2, "too_close_to_tell": 1}, "mean_difference": 1.55, "mean_absolute_difference_as_percent_of_the_mean_size": 68.1, "mean_absolute_difference_in_changes_between_members_as_percent_of_their_mean_size": 94.5}}}, {"quantity": "the saddle's energy from the gas, in eV", "methods_and_checks": ["Plane-wave PAW DFT on slabs in VASP 6.6.1, with no zero-point terms. A learned potential proposed the structures, r²SCAN+rVV10 converged them, and any other method is a single point on those. This sort of step missed our check against measurements. Against 4 measured apparent activation energies, of silanes with silica's OH and of water with Al–CH₃, with zero-point terms added, r²SCAN+rVV10 was off by 0.27 eV on average (31% of their mean size), and too low in 2. On the same structures the error was 0.26 eV (30%) in HSE06-D3(BJ), 0.28 eV (33%) in rev-vdW-DF2, 0.48 eV (56%) in RPBE. Of 5 differences over 0.3 eV between those cases, r²SCAN+rVV10 had the right sign in 3, and was off by 0.45 eV (55%) on average. One reference was measured in supercritical CO₂, and one is our slope through two measured rates. No barrier of a metal precursor, or on a nitride, was checked. As a rough test of energies, one molecule's ligand exchanges in r²SCAN+rVV10 released this share of a whole cycle's measured heat, which includes the film's condensation: 72% for Al₂O₃. These checks, and any counts of repeated searches, are from calculations in our DFT code, another code. On our DFT code's structures for 81 cases, VASP's barriers and energies differed from that code's by a mean 0.016 eV in r²SCAN+rVV10 (1.4% of their mean size), by 0.009 eV or less in HSE06-D3(BJ) and RPBE (under 1%), and by 0.031 eV in rev-vdW-DF2 (3%). In the 38 quickest of 64 cases that were repeated whole, r²SCAN+rVV10's values differed by a median 0.013 eV (1%). But three of those searches ended with another path or site, and had values up to fourfold, or 1.5 eV, apart. RPBE has no dispersion term, so can put a state that dispersion binds, as it does a large adsorbed molecule, far too high. The methods' agreement is therefore also counted without it."], "members": [{"member": "Hf", "note": "Its own record lists a doubt.", "r²SCAN+rVV10": 1.6, "HSE06-D3(BJ)": 1.42, "rev-vdW-DF2": 1.62, "RPBE": 3.9}, {"member": "Si", "r²SCAN+rVV10": 2.84, "HSE06-D3(BJ)": 2.68, "rev-vdW-DF2": 2.6, "RPBE": 4.27}, {"member": "Ti", "r²SCAN+rVV10": 1.79, "HSE06-D3(BJ)": 1.53, "rev-vdW-DF2": 1.69, "RPBE": 3.16}, {"member": "Zr", "note": "Its own record lists a doubt.", "r²SCAN+rVV10": 1.57, "HSE06-D3(BJ)": 1.34, "rev-vdW-DF2": 1.58, "RPBE": 3.88}], "agreement": {"margin": 0.03, "all methods but RPBE": {"on_each_member's_sign": {"agree": 4, "disagree": 0}, "on_each_pair's_order": {"agree": 5, "disagree": 0, "too_close_to_tell": 1}}, "all methods": {"on_each_member's_sign": {"agree": 4, "disagree": 0}, "on_each_pair's_order": {"agree": 3, "disagree": 2, "too_close_to_tell": 1}}, "HSE06-D3(BJ) against r²SCAN+rVV10": {"on_each_member's_sign": {"agree": 4, "disagree": 0}, "on_each_pair's_order": {"agree": 5, "disagree": 0, "too_close_to_tell": 1}, "mean_difference": -0.207, "mean_absolute_difference_as_percent_of_the_mean_size": 10.6, "mean_absolute_difference_in_changes_between_members_as_percent_of_their_mean_size": 8.8}, "rev-vdW-DF2 against r²SCAN+rVV10": {"on_each_member's_sign": {"agree": 4, "disagree": 0}, "on_each_pair's_order": {"agree": 5, "disagree": 0, "too_close_to_tell": 1}, "mean_difference": -0.0775, "mean_absolute_difference_as_percent_of_the_mean_size": 4.7, "mean_absolute_difference_in_changes_between_members_as_percent_of_their_mean_size": 22.2}, "RPBE against r²SCAN+rVV10": {"on_each_member's_sign": {"agree": 4, "disagree": 0}, "on_each_pair's_order": {"agree": 3, "disagree": 2, "too_close_to_tell": 1}, "mean_difference": 1.85, "mean_absolute_difference_as_percent_of_the_mean_size": 95.0, "mean_absolute_difference_in_changes_between_members_as_percent_of_their_mean_size": 92.2}}}, {"quantity": "the adsorption energy, in eV", "methods_and_checks": ["Plane-wave PAW DFT on slabs in VASP 6.6.1, with no zero-point terms. A learned potential proposed the structures, r²SCAN+rVV10 converged them, and any other method is a single point on those. This sort of step missed our check against measurements. Against 4 measured apparent activation energies, of silanes with silica's OH and of water with Al–CH₃, with zero-point terms added, r²SCAN+rVV10 was off by 0.27 eV on average (31% of their mean size), and too low in 2. On the same structures the error was 0.26 eV (30%) in HSE06-D3(BJ), 0.28 eV (33%) in rev-vdW-DF2, 0.48 eV (56%) in RPBE. Of 5 differences over 0.3 eV between those cases, r²SCAN+rVV10 had the right sign in 3, and was off by 0.45 eV (55%) on average. One reference was measured in supercritical CO₂, and one is our slope through two measured rates. No barrier of a metal precursor, or on a nitride, was checked. As a rough test of energies, one molecule's ligand exchanges in r²SCAN+rVV10 released this share of a whole cycle's measured heat, which includes the film's condensation: 72% for Al₂O₃. These checks, and any counts of repeated searches, are from calculations in our DFT code, another code. On our DFT code's structures for 81 cases, VASP's barriers and energies differed from that code's by a mean 0.016 eV in r²SCAN+rVV10 (1.4% of their mean size), by 0.009 eV or less in HSE06-D3(BJ) and RPBE (under 1%), and by 0.031 eV in rev-vdW-DF2 (3%). In the 38 quickest of 64 cases that were repeated whole, r²SCAN+rVV10's values differed by a median 0.013 eV (1%). But three of those searches ended with another path or site, and had values up to fourfold, or 1.5 eV, apart. RPBE has no dispersion term, so can put a state that dispersion binds, as it does a large adsorbed molecule, far too high. The methods' agreement is therefore also counted without it."], "members": [{"member": "Hf", "note": "Its own record lists a doubt.", "r²SCAN+rVV10": -0.36, "HSE06-D3(BJ)": -0.49, "rev-vdW-DF2": -0.29, "RPBE": 0.95}, {"member": "Si", "r²SCAN+rVV10": -0.24, "HSE06-D3(BJ)": -0.33, "rev-vdW-DF2": -0.23, "RPBE": 0.11}, {"member": "Ti", "r²SCAN+rVV10": -0.27, "HSE06-D3(BJ)": -0.38, "rev-vdW-DF2": -0.24, "RPBE": 0.12}, {"member": "Zr", "note": "Its own record lists a doubt.", "r²SCAN+rVV10": -0.4, "HSE06-D3(BJ)": -0.55, "rev-vdW-DF2": -0.33, "RPBE": 0.92}], "agreement": {"margin": 0.03, "all methods but RPBE": {"on_each_member's_sign": {"agree": 4, "disagree": 0}, "on_each_pair's_order": {"agree": 5, "disagree": 0, "too_close_to_tell": 1}}, "all methods": {"on_each_member's_sign": {"agree": 0, "disagree": 4}, "on_each_pair's_order": {"agree": 0, "disagree": 4, "too_close_to_tell": 2}}, "HSE06-D3(BJ) against r²SCAN+rVV10": {"on_each_member's_sign": {"agree": 4, "disagree": 0}, "on_each_pair's_order": {"agree": 5, "disagree": 0, "too_close_to_tell": 1}, "mean_difference": -0.12, "mean_absolute_difference_as_percent_of_the_mean_size": 37.8, "mean_absolute_difference_in_changes_between_members_as_percent_of_their_mean_size": 35.1}, "rev-vdW-DF2 against r²SCAN+rVV10": {"on_each_member's_sign": {"agree": 4, "disagree": 0}, "on_each_pair's_order": {"agree": 5, "disagree": 0, "too_close_to_tell": 1}, "mean_difference": 0.045, "mean_absolute_difference_as_percent_of_the_mean_size": 14.2, "mean_absolute_difference_in_changes_between_members_as_percent_of_their_mean_size": 38.6}, "RPBE against r²SCAN+rVV10": {"on_each_member's_sign": {"agree": 0, "disagree": 4}, "on_each_pair's_order": {"agree": 0, "disagree": 4, "too_close_to_tell": 2}, "mean_difference": 0.843, "mean_absolute_difference_as_percent_of_the_mean_size": 265.4, "mean_absolute_difference_in_changes_between_members_as_percent_of_their_mean_size": 671.9}}}, {"quantity": "the reaction energy, in eV", "methods_and_checks": ["Plane-wave PAW DFT on slabs in VASP 6.6.1, with no zero-point terms. A learned potential proposed the structures, r²SCAN+rVV10 converged them, and any other method is a single point on those. This sort of step missed our check against measurements. Against 4 measured apparent activation energies, of silanes with silica's OH and of water with Al–CH₃, with zero-point terms added, r²SCAN+rVV10 was off by 0.27 eV on average (31% of their mean size), and too low in 2. On the same structures the error was 0.26 eV (30%) in HSE06-D3(BJ), 0.28 eV (33%) in rev-vdW-DF2, 0.48 eV (56%) in RPBE. Of 5 differences over 0.3 eV between those cases, r²SCAN+rVV10 had the right sign in 3, and was off by 0.45 eV (55%) on average. One reference was measured in supercritical CO₂, and one is our slope through two measured rates. No barrier of a metal precursor, or on a nitride, was checked. As a rough test of energies, one molecule's ligand exchanges in r²SCAN+rVV10 released this share of a whole cycle's measured heat, which includes the film's condensation: 72% for Al₂O₃. These checks, and any counts of repeated searches, are from calculations in our DFT code, another code. On our DFT code's structures for 81 cases, VASP's barriers and energies differed from that code's by a mean 0.016 eV in r²SCAN+rVV10 (1.4% of their mean size), by 0.009 eV or less in HSE06-D3(BJ) and RPBE (under 1%), and by 0.031 eV in rev-vdW-DF2 (3%). In the 38 quickest of 64 cases that were repeated whole, r²SCAN+rVV10's values differed by a median 0.013 eV (1%). But three of those searches ended with another path or site, and had values up to fourfold, or 1.5 eV, apart. RPBE has no dispersion term, so can put a state that dispersion binds, as it does a large adsorbed molecule, far too high. The methods' agreement is therefore also counted without it."], "members": [{"member": "Hf", "note": "Its own record lists a doubt. In RPBE another of its products lies lower.", "r²SCAN+rVV10": 0.92, "HSE06-D3(BJ)": 0.68, "rev-vdW-DF2": 0.91, "RPBE": 3.2}, {"member": "Si", "note": "In RPBE another of its products lies lower.", "r²SCAN+rVV10": 1.81, "HSE06-D3(BJ)": 1.51, "rev-vdW-DF2": 1.56, "RPBE": 3.62}, {"member": "Ti", "note": "In RPBE another of its products lies lower.", "r²SCAN+rVV10": 1.31, "HSE06-D3(BJ)": 1.01, "rev-vdW-DF2": 1.24, "RPBE": 3.24}, {"member": "Zr", "note": "Its own record lists a doubt. In RPBE another of its products lies lower.", "r²SCAN+rVV10": 0.96, "HSE06-D3(BJ)": 0.63, "rev-vdW-DF2": 0.91, "RPBE": 3.21}], "agreement": {"margin": 0.03, "all methods but RPBE": {"on_each_member's_sign": {"agree": 4, "disagree": 0}, "on_each_pair's_order": {"agree": 5, "disagree": 1}}, "all methods": {"on_each_member's_sign": {"agree": 4, "disagree": 0}, "on_each_pair's_order": {"agree": 4, "disagree": 1, "too_close_to_tell": 1}}, "HSE06-D3(BJ) against r²SCAN+rVV10": {"on_each_member's_sign": {"agree": 4, "disagree": 0}, "on_each_pair's_order": {"agree": 5, "disagree": 1}, "mean_difference": -0.292, "mean_absolute_difference_as_percent_of_the_mean_size": 23.4, "mean_absolute_difference_in_changes_between_members_as_percent_of_their_mean_size": 8.9}, "rev-vdW-DF2 against r²SCAN+rVV10": {"on_each_member's_sign": {"agree": 4, "disagree": 0}, "on_each_pair's_order": {"agree": 5, "disagree": 0, "too_close_to_tell": 1}, "mean_difference": -0.095, "mean_absolute_difference_as_percent_of_the_mean_size": 7.6, "mean_absolute_difference_in_changes_between_members_as_percent_of_their_mean_size": 24.5}, "RPBE against r²SCAN+rVV10": {"on_each_member's_sign": {"agree": 4, "disagree": 0}, "on_each_pair's_order": {"agree": 4, "disagree": 0, "too_close_to_tell": 2}, "mean_difference": 2.07, "mean_absolute_difference_as_percent_of_the_mean_size": 165.4, "mean_absolute_difference_in_changes_between_members_as_percent_of_their_mean_size": 57.3}}}]}